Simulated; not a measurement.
{"formula": "Ba2BiGaO6", "space_group": "R-3m", "property": "Bader charges", "method": {"name": "r²SCAN, with Bader's analysis of the density", "program": "our DFT code", "known_error": "In our tests on over 100 crystals, our DFT code's and VASP's mean charges of an element differed by 0.01 e in the median, and by about 0.3 e at most, in perchlorates, where our DFT code's match a calculation with all the electrons."}, "notes": ["Sites are numbered by element in the order of the structure's list, and are given only where an element's atoms differ by 0.05 e or more.", "A Bader charge is not an oxidation state: in a salt it's usually smaller, and in an alloy it also counts how the atoms share the space.", "Our own script averages the atoms' charges, and gives any maximum of the density on a bond between two like atoms of a non-metal or metalloid to those atoms.", "The values leave out spin–orbit coupling."], "structure": {"cell": {"a": 5.879, "c": 29.443}, "sites": [["Ba", "6c", 0, 0, 0.1311], ["Ba", "6c", 0, 0, 0.2851], ["Bi", "6c", 0, 0, 0.408], ["Ga", "3a", 0, 0, 0], ["Ga", "3b", 0, 0, 0.5], ["O", "18h", 0.1541, 0.8459, 0.4574], ["O", "18h", 0.1592, 0.8408, 0.0391]], "relaxed_in": "r²SCAN", "starting_structure": "a calculated one from the Alexandria database"}, "values": {"mean_charges_e": {"Ba": 1.62, "Bi": 2.54, "Ga": 1.98, "O": -1.29}, "charges_of_unlike_sites_e": {"Ga1": 2.06, "Ga2": 1.91}, "mean_basin_volumes_Å3": {"Ba": 23.0, "Bi": 12.0, "Ga": 7.0, "O": 13.7}}, "ground_state": {"method": "r²SCAN", "program": "our DFT code", "energy_above_hull_meV_per_atom": 43, "magnetic_order": "none"}, "notes_on_the_results": {"notes": ["The remaining notes are on the crystal's structure and ground state.", "At its size, the gap in r²SCAN is typically 20 to 40% too narrow, by our tests, and can be under half the real one."]}, "run_times": {"this_property": ["Our DFT code, r²SCAN single point with Bader charges (20 atoms, 196 k-points): 26 s on 4 vCPUs (Intel Xeon)."]}}